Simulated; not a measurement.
{"formula": "Ti12ZnGa3", "space_group": "P4/mmm", "property": "a calculation that gave no result", "of": {"calculation": "magnetocrystalline anisotropy", "settings": {"functional": "r2SCAN", "self-consistent": false}}, "method": {"name": "magnetocrystalline anisotropy, for the crystal as relaxed in r²SCAN", "program": "dft"}, "caution": "The crystal's structure or ground state is in some doubt; see the notes after the results.", "structure": {"cell": {"a": 4.027, "c": 15.956}, "sites": [["Ti", "1a", 0, 0, 0], ["Ti", "1b", 0, 0, 0.5], ["Ti", "2g", 0, 0, 0.2494], ["Ti", "4i", 0, 0.5, 0.1252], ["Ti", "4i", 0, 0.5, 0.375], ["Zn", "1c", 0.5, 0.5, 0], ["Ga", "1d", 0.5, 0.5, 0.5], ["Ga", "2h", 0.5, 0.5, 0.2493]], "relaxed_in": "r²SCAN", "starting_structure": "a calculated one from the Alexandria database"}, "ground_state": {"method": "r²SCAN", "program": "dft", "energy_above_hull_meV_per_atom": 10, "magnetic_order": "antiferromagnetic"}, "notes_on_the_results": {"notes": ["The anisotropy is not settled, since the spins' response to spin–orbit coupling could not be solved.", "The remaining notes are on the crystal's structure and ground state.", "DFT often gives a metal weak moments that the real one lacks, so this one's may not be real."]}, "run_times": {"this_calculation": ["r²SCAN single point with force-theorem magnetic anisotropy, stopped by an error (16 atoms, 243 k-points, spin-polarised): 95 s on 16 vCPUs (AMD EPYC)."]}}